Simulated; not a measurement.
{"formula": "TlLaGeSe4", "space_group": "Pbca", "property": "point defect", "of": {"defect": "La on Ge's site"}, "method": {"name": "HSE06 supercell at one k-point, with the atoms held where r²SCAN+rVV10 left them after a search in PBEsol, and corrected for its size", "program": "VASP 6.6.1, with our DFT code for the band gap and the permittivities, and pydefect 0.10.1 for the correction", "known_error": "This sort of defect wasn't checked systematically, but donors' levels deeper than 0.1 eV were 0.3 eV from measured ones on average, and anion vacancies' 0.5 eV; it binds localised holes less deeply than our study in r²SCAN, by up to 2 eV in the widest gaps."}, "notes": ["This La has no valence electron left to give once the defect's charge is −1, so at +1 the further holes are on the host's atoms. Only the nearest neighbours are listed, so longer bonds may be left out.", "The remaining notes are on the crystal's structure and ground state.", "The gap in r²SCAN+rVV10 is typically 20 to 30% too narrow, by our tests.", "With spin–orbit coupling a gap in r²SCAN+rVV10 is usually too narrow, so it needn't be nearer the real one than the gap without."], "caution": "Some of these results are doubtful; see the notes after them.", "values": {"host_band_gap_eV": 1.99, "stable_charges": [1, -1], "further_charges_may_be_stable": true, "transition_levels": [{"charges": "+1/-1", "above_valence_band_eV": 0.61, "below_conduction_band_eV": 1.38}]}, "structure": {"cell": {"a": 7.132, "b": 19.116, "c": 11.54}, "sites": [["Tl", "8c", 0.1695, 0.1969, 0.2476], ["La", "8c", 0.2277, 0.0664, 0.8935], ["Ge", "8c", 0.2158, 0.1134, 0.5564], ["Se", "8c", 0.0331, 0.685, 0.0015], ["Se", "8c", 0.0726, 0.5844, 0.4069], ["Se", "8c", 0.0932, 0.6605, 0.7031], ["Se", "8c", 0.1232, 0.0047, 0.6411]], "relaxed_in": "r²SCAN+rVV10", "starting_structure": "a measured one from the Crystallography Open Database"}, "ground_state": {"method": "r²SCAN+rVV10", "program": "our DFT code", "energy_above_hull_meV_per_atom": 0, "magnetic_order": "none"}, "notes_on_the_results": {"notes": ["Charges from +1 to −1 were calculated, in a supercell of 112 atoms whose images lie 13.6 Å apart. There, at one mean-value k-point, away from Γ, VASP relaxed nine defect structures with PBEsol, and then, with r²SCAN+rVV10, the best at each charge that the defect held. A relaxation stops, often at its first step in the second functional, once it is predicted to gain under 4 meV more in the first or 8 meV in the second, and that gain is counted. One that runs out of steps may have up to 50 meV left. The size correction (after Kumagai and Oba) uses a static permittivity taken as 14.4 to 19.1 by axis. In our DFT code's perturbation theory with r²SCAN a polar vibration is too near zero in frequency to fix the permittivity, and that vibration is taken as real and very soft.", "VASP then ran HSE06 on four of the defect's structures and on the perfect cell, with the atoms held. Those are the states that were stable in r²SCAN or might become so, with any other spin that lay lowest in PBEsol but that neither of the two could hold, and the hybrid hasn't tested any other charge. The valence-band top is the perfect cell's highest level, moved by r²SCAN's step from its k-point to the true top, and the gap of 2.0 eV is HSE06's by our DFT code. These values leave out spin–orbit coupling, which narrows the ground state's gap by 0.13 eV.", "As the Fermi level rises through the gap, the defect's charge goes from +1 to −1. (+1/−1) lies 0.61 eV above the valence-band top and 1.38 eV below the conduction-band bottom. It takes more than one electron at once, but there the charge 0 lies 0.09 eV higher, so near that a negative U isn't shown.", "Counting from the valence-band top, the study from r²SCAN+rVV10's energies, in the same gap, has (+1/0) unsettled at 0.41 eV; (0/−1) at 0.69 eV. That study's energy at a charge of 0 isn't plain r²SCAN's, whose self-interaction tends to spread a carrier. The trapped hole's energy is taken from its orbital, as calculated in the same structure without that carrier.", "At a charge of −1, it has 5 Se at 2.79 to 3.37 Å, where Ge had 4 Se at 2.34 to 2.39 Å, and lies 1.1 Å off the site, and one Se atom has moved 0.9 Å away from the defect's site. At a charge of +1, it has 5 Se at 2.75 to 3.36 Å, where Ge had 4 Se at 2.34 to 2.39 Å, and lies 1.1 Å off the site, and 2 Se atoms have moved 0.8 to 0.9 Å away from the defect's site, and two Se have formed a bond of 2.37 Å.", "With self-interaction taken out, the study in r²SCAN traps a hole 0.69 eV from the valence-band top, at a charge of 0. Methods can differ by half an eV or more on such a carrier, even on one structure.", "At a charge of +1 at least one starting structure didn't settle, or rearranged the whole cell, and is left out. Where La has a partly filled d or f shell, its levels are less sure, since its structures and spins come from semilocal functionals, and a hybrid too can misplace such a shell.", "The remaining notes are on the crystal's structure and ground state.", "The ground state's band edges weren't searched for again with spin–orbit coupling, so its gap with that may be too wide."]}, "run_times": {"this_property": ["Our DFT code, r²SCAN single point (56 atoms, 6 k-points): 1.7 min on 4 vCPUs (Intel Xeon).", "Our DFT code, r²SCAN single point (56 atoms, 30 k-points): 59 s on 16 vCPUs (Intel Xeon).", "Our DFT code, r²SCAN single point with band energies, 5 runs (56 atoms): from 33 s (6 k-points, bands at 23 k-points) to 1.8 min (6 k-points, bands at 42 k-points) on 16 vCPUs, summing to 4.8 min.", "Our DFT code, HSE06 single point with band energies (56 atoms, 4 k-points, bands at 3 k-points): 17 min on 32 vCPUs (Intel Xeon).", "Our DFT code, r²SCAN DFPT Γ-point phonons, permittivity and Born charges with their ground state (56 atoms, 12 k-points, further k-points of its own for the field's response): 16 min on 16 vCPUs (Intel Xeon).", "pydefect, finite-size charge corrections, 16 runs: 2 to 4 s each on 4 vCPUs, summing to 43 s.", "Its runs, timed or not, include those on the perfect crystal, and the semilocal search for the defect's structures."]}}